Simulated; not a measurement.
{"formula": "Ac(OH)2Cl", "space_group": "Pnma", "property": "spin–orbit splittings at the band edges", "method": {"name": "r²SCAN with spin–orbit coupling", "program": "dft", "known_error": "In our tests on 11 semiconductors with no atom heavier than tellurium, r²SCAN's split-off energies were typically 5% under the measured ones (in Carrier and Wei, arXiv:cond-mat/0403409), while its gaps are usually too narrow, and its spin splittings have had only one test against measurement (Sakano et al., arXiv:1205.3005)."}, "notes": ["The bands, and so the gap, were made self-consistent with spin–orbit coupling, with no atom moved.", "The crystal has an inversion, which with time reversal keeps every level twofold, so no band's spins are split.", "The remaining notes are on the crystal's structure and ground state.", "The gap in r²SCAN is typically 20 to 30% too narrow, by our tests."], "structure": {"cell": {"a": 12.902, "b": 4.153, "c": 6.496}, "sites": [["Ac", "4c", 0.0699, 0.25, 0.2458], ["O", "4c", 0.0406, 0.25, 0.6387], ["O", "4c", 0.4162, 0.25, 0.4986], ["H", "4c", 0.1074, 0.25, 0.7063], ["H", "4c", 0.349, 0.25, 0.4332], ["Cl", "4c", 0.2746, 0.25, 0.9464]], "relaxed_in": "r²SCAN", "starting_structure": "a guess, made by putting other elements into another crystal's structure, and relaxing or resizing it with learned potentials"}, "values": {"r²SCAN_gap_without_the_coupling_eV": 5.59, "r²SCAN_gap_with_the_coupling_eV": 5.52, "valence_top_at": "Γ", "conduction_bottom_at": "Γ", "valence_spin_splitting_meV": 0, "valence_spin_splitting_coefficient_α_eV_Å": 0, "conduction_spin_splitting_meV": 0, "conduction_spin_splitting_coefficient_α_eV_Å": 0}, "ground_state": {"method": "r²SCAN", "program": "dft", "energy_above_hull_meV_per_atom": 0, "magnetic_order": "none"}, "notes_on_the_results": {"notes": ["Without the coupling, neither edge is a threefold level that lies clear of the other bands, so no split-off energy is given."]}, "run_times": {"this_property": ["r²SCAN+SOC single point with band energies (24 atoms, 24 k-points, with a search for the band edges over many further k-points): 10 min on 16 vCPUs (Intel Xeon)."]}}